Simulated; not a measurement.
{"formula": "Ag3RuO4", "space_group": "P4_122", "property": "magnetic ordering temperature, exchange couplings and magnons", "method": {"name": "r²SCAN linear response, with a classical Monte Carlo", "program": "The DFT code and UppASD 6.0.2"}, "notes": ["The spins are turned slightly, with all the electrons free to relax, and the energy is mapped on E = −Σ J e·e over pairs of unit vectors, so a positive J favours parallel spins.", "The magnons are from linear spin-wave theory without anisotropy.", "The Curie–Weiss temperature is much rougher than an ordering temperature, and can have the wrong sign where couplings compete.", "A coupling's neighbours are the number of such pairs that an atom of its first site has, on average.", "With the same couplings, quantum spins S would have mean-field and Curie–Weiss temperatures (S + 1)/S times as large as these classical ones.", "An element's sites are numbered as they come in the structure.", "The remaining notes are on the crystal's structure and ground state.", "r²SCAN can choose the wrong magnetic order, or give one to a crystal that really has none."], "caution": "The crystal's structure or ground state is in some doubt; see the notes after the results.", "values": {"neel_temperature_K": 105, "mean_field_temperature_K": 159, "curie_weiss_temperature_K": -34, "model_keeps_the_order": true, "magnon_bandwidth_meV": 44, "fastest_magnon_speed_km_per_s": 8.7, "mean_spins_with_what_they_induce_μB": {"Ru": 2.9}, "chief_couplings": [{"pair": "Ru–Ru", "distance_Å": 3.02, "neighbours": 2, "spins": "parallel", "J_meV": 11.2}, {"pair": "Ru–Ru", "distance_Å": 5.2, "neighbours": 2, "spins": "parallel", "J_meV": -1.8}, {"pair": "Ru–Ru", "distance_Å": 5.84, "neighbours": 2, "spins": "opposed", "J_meV": -6.5}, {"pair": "Ru–Ru", "distance_Å": 6.17, "neighbours": 4, "spins": "opposed", "J_meV": -2.6}, {"pair": "Ru–Ru", "distance_Å": 6.65, "neighbours": 2, "spins": "parallel", "J_meV": -1.3}, {"pair": "Ru–Ru", "distance_Å": 8.56, "neighbours": 4, "spins": "opposed", "J_meV": -0.38}]}, "structure": {"cell": {"a": 7.138, "c": 8.384}, "sites": [["Ag", "4a", 0, 0.1888, 0], ["Ag", "4a", 0, 0.743, 0], ["Ag", "4b", 0.5, 0.7996, 0], ["Ru", "4b", 0.5, 0.2844, 0], ["O", "8d", 0.0967, 0.3077, 0.7369], ["O", "8d", 0.3063, 0.486, 0.9829]], "relaxed_in": "r²SCAN", "starting_structure": "a measured one from the Crystallography Open Database"}, "ground_state": {"method": "r²SCAN", "program": "dft", "energy_above_hull_meV_per_atom": 16, "magnetic_order": "antiferromagnetic"}, "notes_on_the_results": {"notes": ["In this calculation it is an insulator. The moments on O1 (0.16 μB) and O2 (0.21 μB) count as induced, and not as spins. Induced moments are by Hirshfeld's partitioning.", "All of one atom's couplings add up to: Ru +41.1 meV. In such a sum each counts as positive where it favours this order. The model fades them out between 7 and 14 Å, and each sum is of the faded ones, though the chief couplings are given whole. In the model, parallel spins lie 25 meV per spin above this order, with the structure held.", "In the model this order is stable against every small turn, so no spiral, canting or other order lies lower.", "The response is on a k-mesh of 36 points, with a smearing of 0.05 eV.", "Moments on 4d and 5d elements, here Ru, often shrink when they're turned far, which this model leaves out.", "The remaining notes are on the crystal's structure and ground state.", "Without a U, the gap in r²SCAN of a compound with moments on an open d shell can be several times too narrow.", "The ground state leaves out spin–orbit coupling, which is strong on Ru, and can change or remove the moments, and with them the order and any gap."]}, "run_times": {"this_property": ["r²SCAN single point (64 atoms, 16 k-points, spin-polarised, light settings): 33 s on 16 vCPUs (AMD EPYC).", "r²SCAN single point with exchange couplings (64 atoms, 36 k-points, spin-polarised): 16 min on 60 vCPUs (Intel Xeon).", "UppASD, classical Heisenberg Monte Carlo temperature scan with the model's ground state and spin waves (8 spins and 424 couplings per cell, supercells of some thousands of spins): 1.9 min on 2 vCPUs (AMD EPYC).", "Together these used 16 vCPU-hours."]}}